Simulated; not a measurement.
{"formula": "Pd8Sn2Bi", "space_group": "Immm", "property": "electric field gradients and quadrupole couplings", "method": {"name": "r²SCAN", "program": "our DFT code", "known_error": "In our tests on 74 crystals, 83 quadrupole couplings of various elements lay typically 10% from the measured ones, and within 25% four times in five, though small ones can be far off."}, "notes": ["The gradients are for atoms at rest. Vzz is the tensor's principal value of largest size. A coupling is the size of eQVzz/h, for the isotope's tabulated quadrupole moment Q (Stone, IAEA, INDC(NDS)-0833, 2021, and for Bi arXiv:2503.19488). A site's number counts its element's sites in the structure's order. The gradients are calculated with harder PAW data than usual, which can change the gradients at elements other than Bi by about a tenth.", "Spin–orbit coupling is left out, which can move the gradients at and beside Sn and Bi. In our tests it moved some heavy elements' by next to nothing, and Bi's in Bi₂Se₃ by over half."], "caution": "Some of these results are doubtful; see the notes after them.", "structure": {"cell": {"a": 4.096, "b": 7.494, "c": 12.37}, "sites": [["Pd", "4g", 0, 0.2944, 0], ["Pd", "4i", 0, 0, 0.1572], ["Pd", "8l", 0, 0.2334, 0.3348], ["Sn", "4j", 0.5, 0, 0.3229], ["Bi", "2b", 0, 0.5, 0.5]], "relaxed_in": "r²SCAN", "starting_structure": "a calculated one from the Alexandria database"}, "values": {"sites": {"Pd1": {"Vzz_1e21_V_per_m2": -3.08, "asymmetry": 0.43, "isotope": "105Pd", "quadrupole_coupling_size_MHz": 49.1, "highest_NQR_line_MHz": 14.2}, "Pd2": {"Vzz_1e21_V_per_m2": -6.58, "asymmetry": 0.3, "isotope": "105Pd", "quadrupole_coupling_size_MHz": 105, "highest_NQR_line_MHz": 31.0}, "Pd3": {"Vzz_1e21_V_per_m2": 3.66, "asymmetry": 0.41, "isotope": "105Pd", "quadrupole_coupling_size_MHz": 58.3, "highest_NQR_line_MHz": 17.0}, "Sn": {"Vzz_1e21_V_per_m2": 3.46, "asymmetry": 0.97}, "Bi": {"Vzz_1e21_V_per_m2": -10.2, "asymmetry": 0.82, "Vzz_axis": "along c", "isotope": "209Bi", "quadrupole_coupling_size_MHz": 104, "highest_NQR_line_MHz": 16.3}}}, "ground_state": {"method": "r²SCAN", "program": "our DFT code", "energy_above_hull_meV_per_atom": 48, "magnetic_order": "none"}, "notes_on_the_results": {"notes": ["By Löwdin's projections, Bi's p orbital along the axis of Vzz holds 1.05 electrons, and the two across it 1.05 each on average. These counts move charge from anions to cations, so they compare only between sites with like neighbours, and to about 0.03 electron. In our tests an imbalance of under 0.2 electron followed the gradient poorly.", "The gradient at Pd1, Pd2 and Pd3 is what is left of large parts that cancel. In our repeats of gradients over 0.3 × 10²¹ V/m² that passed our other checks, our DFT code's and VASP's sizes differed by over a quarter at 3 of 36 sites of Pd and 12 of 55 of Pt.", "At Pd1, Pd2, Pd3 and Sn, a coarser mesh of k-points may change the gradient by up to a quarter, or by 0.04 × 10²¹ V/m² where it is small.", "Where the asymmetry is near 1, Vzz's sign and axis say little."]}, "run_times": {"this_property": ["Our DFT code, r²SCAN single point with electric field gradients (11 atoms, 1,080 k-points, 800 eV cutoff): 24 s on 16 vCPUs (AMD EPYC).", "Our DFT code, r²SCAN single point with electric field gradients (11 atoms, 480 k-points, 800 eV cutoff): 3.1 min on 4 vCPUs (Intel Xeon).", "Our DFT code, r²SCAN single point (11 atoms, 480 k-points): 2.0 min on 4 vCPUs (Intel Xeon).", "Together these used 27 vCPU-minutes."]}}